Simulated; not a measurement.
{"formula": "InAsS4", "space_group": "I-4", "property": "Seebeck coefficient against doping and temperature", "of": {"carriers": "holes"}, "method": {"name": "Boltzmann equation at a constant relaxation time, on HSE06's bands with spin–orbit coupling, as our own script fitted them to its levels and r²SCAN's", "program": "The DFT code and BoltzTraP2 26.3.1", "known_error": "In our only tests with gaps over 1 eV in r²SCAN, on three oxides and TiCoSb, whose gaps reach 2.2 eV, it fell short of all 14 measured coefficients, typically by a third."}, "notes": ["BoltzTraP2 interpolated the bands from 264 k-points that symmetry leaves distinct, and misses further points near the edges by about 1 meV.", "Each mass is that of one parabolic band with as many holes and the same conductivity or Seebeck coefficient.", "The values without an axis are for grains of all orientations side by side.", "While one sign of carrier conducts, the coefficient depends on how the relaxation time changes with energy, and not on its length. The second set of values has scattering in proportion to the density of states, which in doped crystals missed measurements by more, nearly always falling short, and sometimes had the wrong sign.", "Doping only moves the Fermi level in the static crystal's bands, which is crude at 10²¹ per cm³. Phonon drag and polarons are left out, and whether the crystal can be so doped or so heated isn't calculated.", "The remaining notes are on the crystal's structure and ground state.", "The gap in r²SCAN+rVV10 is typically 20 to 30% too narrow, by our tests."], "caution": "Some of these results are doubtful; see the notes after them.", "structure": {"cell": {"a": 5.703, "c": 9.33}, "sites": [["In", "2a", 0, 0, 0], ["As", "2c", 0, 0.5, 0.25], ["S", "8g", 0.2063, 0.2518, 0.3744]], "relaxed_in": "r²SCAN+rVV10", "starting_structure": "a calculated one from the Alexandria database"}, "values": {"net_doping_per_cm3": [1e+18, 1e+19, 1e+20, 1e+21], "seebeck_coefficient_microvolt_per_K": {"300 K": [589, 393, 214, 114], "600 K": [741, 543, 349, 179], "900 K": [803, 605, 408, 218]}, "seebeck_coefficient_with_scattering_by_density_of_states_microvolt_per_K": {"300 K": [495, 300, 121, -4], "600 K": [625, 427, 233, 70], "900 K": [705, 507, 311, 132]}, "seebeck_coefficient_by_axis_microvolt_per_K": {"a": {"300 K": [593, 397, 220, 124], "600 K": [751, 553, 360, 188], "900 K": [813, 614, 417, 227]}, "c": {"300 K": [583, 387, 207, 100], "600 K": [725, 527, 333, 163], "900 K": [787, 588, 391, 202]}}, "conductivity_over_relaxation_time_1e18_per_ohm_m_s": {"300 K": [0.025, 0.25, 2.4, 17], "600 K": [0.015, 0.15, 1.5, 12], "900 K": [0.011, 0.11, 1.1, 9.6]}, "conductivity_over_relaxation_time_by_axis_1e18_per_ohm_m_s": {"a": {"300 K": [0.021, 0.21, 2.0, 15], "600 K": [0.014, 0.14, 1.3, 11], "900 K": [0.01, 0.1, 1.0, 9.2]}, "c": {"300 K": [0.034, 0.33, 3.1, 20], "600 K": [0.019, 0.19, 1.8, 14], "900 K": [0.012, 0.12, 1.2, 10]}}, "fermi_level_below_the_valence_band_top_eV": {"300 K": [-0.11, -0.05, 0.02, 0.12], "600 K": [-0.3, -0.18, -0.06, 0.07], "900 K": [-0.53, -0.35, -0.17, 0.02]}, "conductivity_mass_in_electron_masses": {"300 K": [1.1, 1.1, 1.2, 1.7], "600 K": [1.8, 1.8, 1.9, 2.3], "900 K": [2.6, 2.6, 2.6, 2.9]}, "seebeck_mass_in_electron_masses": {"300 K": [2.1, 2.1, 2.3, 4.2], "600 K": [3.4, 3.4, 3.5, 4.0], "900 K": [3.7, 3.7, 3.7, 3.7]}, "highest_power_factor_over_relaxation_time_1e10_W_per_m_K2_s": {"300 K": 22, "600 K": 39, "900 K": 46}, "doping_at_that_power_factor_per_cm3": {"300 K": 1e+21, "600 K": 1e+21, "900 K": 1e+21}, "seebeck_coefficient_at_that_power_factor_microvolt_per_K": {"300 K": 114, "600 K": 179, "900 K": 218}, "gap_of_these_bands_eV": 2.93}, "ground_state": {"method": "r²SCAN+rVV10", "program": "dft", "energy_above_hull_meV_per_atom": 84, "magnetic_order": "none"}, "notes_on_the_results": {"notes": ["The bands are r²SCAN's, corrected by a fit to HSE06's own levels at 56 k-points. Near the edges the fit misses a point that is left out of it by about 2 meV, on average.", "The bands have a gap of 2.93 eV, against a gap of 2.16 eV in r²SCAN with spin–orbit coupling.", "Within 0.3 eV of their top, the valence bands have maxima at the zone-boundary point k = (0.5, 0.5, 0) (2 valleys), at Γ (one valley, 0.03 eV lower) and at Γ (one valley, 0.29 eV lower). Here k is in the reciprocal axes of the conventional cell. Valleys with a barrier of under 15 meV between them count as one.", "The highest power factor is sought among the dopings of 10¹⁷ to 10²¹ per cm³ that give the coefficient the carriers' own sign, and leave the Fermi level within 0.5 eV of the gap. At 300, 600 and 900 K it is still rising at one of those limits."]}, "run_times": {"this_property": ["r²SCAN single point, 2 runs (6 atoms): 6 s (4×4×4 k-mesh) and 8 s (245 k-points) on 4 vCPUs.", "r²SCAN single point with band energies, 2 runs (6 atoms, 4×4×4 k-mesh): 6 s (bands at 18 k-points) and 12 s (bands at 81 k-points) on 4 vCPUs (Intel Xeon 6975P-C).", "r²SCAN+SOC single point with band energies, 3 runs (6 atoms, 4×4×4 k-mesh): from 8 s (bands at 31 k-points) to 23 s (bands at 233 k-points) on 16 vCPUs (AMD EPYC), summing to 40 s.", "r²SCAN+SOC single point with band energies, 3 runs (6 atoms, 4×4×4 k-mesh): from 12 s (bands at 4 k-points) to 17 s (bands at 23 k-points) on 4 vCPUs (AMD EPYC), summing to 43 s.", "Gaussian-process model of a hybrid's correction to the bands, 3 runs: 2 s each on 4 vCPUs (AMD EPYC), summing to 6 s.", "HSE06+SOC single point with band energies, 2 runs (6 atoms, 32 k-points, light settings): 46 s (bands at 20 k-points) and 69 s (bands at 28 k-points) on 16 vCPUs (AMD EPYC).", "BoltzTraP2, band interpolation and Boltzmann transport (6 atoms, 16 bands, 264 irreducible k-points): 10 s on 4 vCPUs (AMD EPYC).", "BoltzTraP2, band interpolation and search for valleys (6 atoms, 16 bands, 264 irreducible k-points): 4 s on 4 vCPUs (AMD EPYC).", "Together these used 48 vCPU-minutes."]}}